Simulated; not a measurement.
{"formula": "ScTiRuRh", "space_group": "P4mm", "property": "plasma frequency and Fermi velocity", "method": {"name": "r²SCAN", "program": "The DFT code and BoltzTraP2 26.3.1", "known_error": "In our tests on 28 metals, its plasma frequencies missed the measured ones by 13% in the median and were mostly too high, most of all in the magnets Fe and FeSn, at 1.7 and 2.6 times the measured."}, "notes": ["BoltzTraP2 interpolated the bands from 1903 irreducible k-points. The sums over the Fermi surface are at 300 K, without spin–orbit coupling. The plasma frequency is Drude's, unscreened. All electrons are taken to have one mean free path λ, which isn't calculated. Correlations that make electrons heavier are left out."], "structure": {"cell": {"a": 3.13, "c": 6.319}, "sites": [["Sc", "1a", 0, 0, 0], ["Ti", "1a", 0, 0, 0.4909], ["Ru", "1b", 0.5, 0.5, 0.2658], ["Rh", "1b", 0.5, 0.5, 0.7353]], "relaxed_in": "r²SCAN", "starting_structure": "a calculated one from the Alexandria database"}, "values": {"plasma_frequency_eV": 2.98, "rms_fermi_velocity_1e5_m_per_s": 4.64, "resistivity_times_mean_free_path_1e-16_ohm_m2": 27.6, "lowest_plasma_frequency_eV": 2.71, "highest_plasma_frequency_eV": 3.1, "resistivity_times_mean_free_path_along_best_axis_1e-16_ohm_m2": 25.0, "resistivity_times_mean_free_path_along_worst_axis_1e-16_ohm_m2": 34.5}, "ground_state": {"method": "r²SCAN", "program": "dft", "energy_above_hull_meV_per_atom": 76, "magnetic_order": "none"}, "notes_on_the_results": {"notes": ["The plasma frequency is 3.10 eV in the ab plane and 2.71 along c, with a root mean square of 2.98. On their own k-mesh, these sums have 0.24 states per eV and atom at the Fermi level.", "The resistivity times λ is 25.0 × 10⁻¹⁶ Ω m² in the ab plane and 34.5 along c, with a harmonic mean of 27.6."]}, "run_times": {"this_property": ["r²SCAN single point with band energies, 6 runs (4 atoms, 810 k-points): from 11 s (bands at 320 k-points) to 17 s (bands at 126 k-points) on 4 vCPUs, summing to 78 s.", "r²SCAN single point with band energies (4 atoms, 810 k-points, bands at 1,903 k-points): 11 s on 16 vCPUs (AMD EPYC).", "BoltzTraP2, band interpolation and Boltzmann transport, 4 runs (4 atoms, 4 bands): from 5 s (126 irreducible k-points) to 28 s (1,903 irreducible k-points) on 4 vCPUs (AMD EPYC), summing to 47 s.", "Together these used 11 vCPU-minutes."]}}